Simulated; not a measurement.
{"fragment": "AlH(CH3)", "formula": "AlCH4", "covered_by": "CO*, 6 in the cell, or 6.6 a nm²", "face": "CoAl(110)", "about": "Part of a network of reactions for the thermal atomic layer deposition of CoAl on itself. The slab was cut from the crystal at rev-vdW-DF2's lattice (a = 2.839 Å), and is 6.2 Å thick, with its lowest 50% of atoms held and Al and Co outermost. It's the face that NiAl and RhAl have lowest in rev-vdW-DF2, and its surface energy is 5% above that of CoAl's own lowest, (210), at the middle of the film's range of chemical potentials. In rev-vdW-DF2's tests of this slab with Cl, CO and an adatom, a finer k-mesh than the energies' moved an energy of adsorption by up to 0.02 eV (0.8%), a wider cell (where the site was the same) by 0.006 eV (0.3%), and more held layers by 0.04 eV (1.9%), where the percentages are of those energies' mean size. The clean slab has no moment in rev-vdW-DF2, but r²SCAN+rVV10 has a magnetic state that is 41 meV an atom lower, which isn't used.", "method": "Plane-wave PAW DFT in our DFT code. rev-vdW-DF2 made the structures and vibrations, from starts that learned potentials proposed, and r²SCAN+rVV10, optB88-vdW and RPBE are single points on those structures. optB88-vdW is close kin to rev-vdW-DF2, so their agreement shows little. RPBE has no dispersion, so it binds large fragments too weakly, to the slab and to each other. A star marks what is adsorbed. Energies are electronic, with no zero-point energy unless they say so. PET-MAD ran with D3 dispersion. The slab is Al32Co32, with its lowest 32 atoms held, in a cell of 0.91 nm² by 22.5 Å, with a dipole correction. Its k-mesh is 2×2 shifted for structures and 3×3 shifted for energies, which are extrapolated from a Gaussian smearing of 0.2 eV. Each energy had a search for lower electronic states. rev-vdW-DF2's also tested for a magnet, and the other methods have spin only where it found one. In a bond or a structure the slab's atoms are marked (s) and the layer's (l), and z is from the slab's highest atom under the layer alone. Atoms count as bonded within 1.22 times the sum of their covalent radii plus 0.1 Å, and hollows of different stacking aren't told apart. Wavenumbers are with the slab held still, so by the reduced mass the stretch of a bond to one of its atoms is too low, by up to about half where that atom is much the lighter. The layer is held still too, so the stretch of a heavy atom's bond to one of its light atoms can be several times too low. The layer's copies are spectators, and whatever the equation names is added to them. Every structure has that same count, which stay whole on the slab but are arranged anew, and its energy is taken against the layer alone, as its own search arranged it, which needn't be the lowest way. What is added can squeeze the spectators into the rest of a small cell, which can cost more than on a wide face at this coverage. Only a metal atom that is added, bare or in a complex, may bond to spectators, and not if one of its ligands is their like. Any other bond to one counts as another species, and so as another step. Whether such a layer would form, or last at a process's temperature, isn't tested here.", "the_layer_alone_in_rev-vdW-DF2": {"copies_by_their_bonds": {"C to 1 Co": 6}}, "known_errors": ["Against 9 binding energies of H, O and small molecules on Ru, Rh and Ir, derived from measurements, the mean absolute error was 0.33 eV (29% of the mean size) in rev-vdW-DF2, 0.49 (43%) in r²SCAN+rVV10, 0.33 (29%) in optB88-vdW and 0.29 (25%) in RPBE. In rev-vdW-DF2, all of them were too strong. RPBE's error is mostly that of NH₃ and two alkanes, which it binds too weakly or not at all. In rev-vdW-DF2, 7 differences between them of over 0.2 eV (0.61 on average) were 25% off, and 100% had the right sign. So rev-vdW-DF2 missed our pass mark (0.2 eV and 25%, with differences under 50% off and 85% right in sign). Trends between faces are barely tested. No measured case had a halogen, a precursor or a large ligand, or was on Mo or a compound.", "In all 26 whole reactions that were checked against tabulated enthalpies (of metal halides, carbonyls and RuO₄), all four methods put the way from the gaseous precursor to the film too far uphill, by a mean 1.6 to 1.9 eV a molecule (47% to 57% of the mean size). Their spread doesn't show this error, and how it's shared among the steps is unknown.", "That check is of clean faces. Among spectators only two values were checked, water's binding among O on Ru and CO's barrier to burning among O on Rh (with 0.44 of a layer, against the measured 0.5), and the mean absolute error was 0.18 eV (20% of the mean size) in rev-vdW-DF2, 0.33 (37%) in r²SCAN+rVV10, 0.18 (21%) in optB88-vdW and 0.27 (30%) in RPBE. These are too few for a pass.", "A lower arrangement may exist. A fragment that is no step's reactant has seldom had such a start.", "Of 161 random states and tops on covered faces, a search twice as long from another seed found one lower by over 0.1 eV for 29 (18%), by 1.12 eV at most, and only a higher one for 25. It found one for 1 of the 2 that had none.", "In 14 random cases with no spin in the narrower cells, VASP's r²SCAN+rVV10 gave the saddles' heights over their two ends within 0.008 eV of this program's on average (1.0% of their mean size), and 0.04 eV at worst."], "search": "The learned potential PET-MAD relaxed 64 starts, and then 32 changes to the lowest. Some were set aside, as it broke up (3 starts). Another learned potential relaxed the lowest again. DFT relaxed 3 of the proposed structures.", "reaction": "Al(solid) + CH4(g) → AlH(CH3)*", "its_energy_eV": {"covered": {"rev-vdW-DF2": -1.02, "r²SCAN+rVV10": -1.33, "optB88-vdW": -1.09, "RPBE": -0.28, "range": "1.05 eV, 113% of their mean size (0.31 eV without RPBE)", "signs": "agree"}, "clean": {"rev-vdW-DF2": -1.55, "r²SCAN+rVV10": -1.77, "optB88-vdW": -1.58, "RPBE": -1.12}}, "rise_from_the_clean_face_eV": {"rev-vdW-DF2": 0.53, "r²SCAN+rVV10": 0.44, "optB88-vdW": 0.49, "RPBE": 0.84, "range": "0.40 eV, 70% of their mean size (0.09 eV without RPBE)", "signs": "agree"}, "in_rev-vdW-DF2": {"bonded": "Al to 2 Al and 2 Co; H to 1 Co", "bonded_on_the_clean_face": "Al to 2 Al and 2 Co; H to 1 Co", "bonds_to_the_slab_Å": {"Al1–Co(s)": [2.32, 2.45], "Al1–Al(s)": [2.81, 2.83], "H6–Co(s)": [1.55]}, "own_bonds_Å": {"Al1–C2": 1.95, "C2–H3": 1.1, "C2–H4": 1.1, "C2–H5": 1.1, "Al1–H6": 1.86}, "bader_charge_e": 0.74, "bader_charges_e": {"Al1": 1.86, "C2": -0.75, "H3": 0.03, "H4": 0.03, "H5": 0.03, "H6": -0.46}, "work_function_eV": {"the_layer_alone": 5.87, "with_it": 5.5}, "wavenumbers_cm-1": "55 69 89 168 188 234 249 623 652 662 995 1177 1387 1393 1694 2935 3006 3029", "to_the_nearest_spectators_Å": ["H6–C(l) 2.63", "Al1–C(l) 3.84", "Al1–C(l) 4.06"], "structure_Å": "Al1 0.00 0.00 1.86; C2 -0.04 -0.07 3.81; H3 -0.34 0.90 4.22; H4 -0.73 -0.84 4.17; H5 0.97 -0.30 4.20; H6 1.26 1.33 1.50; Al(s) 1.76 -1.06 -0.09; Al(s) -1.55 1.30 -0.07; Co(s) -0.68 -0.98 -0.13; Co(s) 0.93 1.28 -0.01; C(l) 2.54 3.61 1.74; C(l) -2.20 -3.15 1.73; C(l) -3.87 1.21 1.70"}, "run_times": ["a search for a fragment's layers with the learned potential PET-MAD (92 atoms): 2,304 s on 16 vCPUs (AMD EPYC).", "anneals by molecular dynamics, and relaxations with a learned potential, and not DFT (76 atoms): 90 s on one shared H100.", "relaxations with a learned potential, and not DFT, 2 runs (76 to 82 atoms): 1 to 2 s each on one shared H100.", "rev-vdW-DF2 relaxation of a slab in our DFT code, 7 runs (76 to 82 atoms): 61 to 153 s each on 16 vCPUs (AMD EPYC, Intel Xeon).", "rev-vdW-DF2 single point on a slab in our DFT code, with a search for lower electronic states, 3 runs (76 to 82 atoms): 33 to 769 s each on 16 vCPUs (AMD EPYC, Intel Xeon).", "a search for a fragment's poses with the learned potential PET-MAD (70 atoms): 186 s on 16 vCPUs (AMD EPYC).", "a search for a fragment's poses among spectators with the learned potential PET-MAD (82 atoms): 252 s on 16 vCPUs (AMD EPYC).", "r²SCAN+rVV10 single point on a slab in our DFT code, with a search for lower electronic states, 2 runs (76 to 82 atoms): 88 to 97 s each on 16 vCPUs (AMD EPYC).", "optB88-vdW single point on a slab in our DFT code, with a search for lower electronic states, 2 runs (76 to 82 atoms): 46 to 121 s each on 16 vCPUs (AMD EPYC, Intel Xeon).", "RPBE single point on a slab in our DFT code, with a search for lower electronic states, 2 runs (76 to 82 atoms): 17 to 25 s each on 16 vCPUs (AMD EPYC).", "rev-vdW-DF2 force constants of an adsorbate by finite differences in our DFT code (82 atoms): 348 s on 16 vCPUs (AMD EPYC)."]}